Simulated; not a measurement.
{"step": "CH3CH(CH3)NCHCH3* → CH3CH(CH3)NCCH3* + H*", "face": "NiAl(110)", "about": "Part of a network of reactions for the thermal atomic layer deposition of NiAl on itself. The slab was cut from the crystal at rev-vdW-DF2's lattice (a = 2.881 Å), and is 6.2 Å thick, with its lowest 50% of atoms held and Al and Ni outermost. In rev-vdW-DF2 it had the lowest surface energy of 8 endings of 5 low-index faces that aren't polar, each in its smallest cell, at chemical potentials midway between those of the film's equilibria with its two neighbouring solids. In rev-vdW-DF2's tests of this slab with Cl, CO and an adatom, a finer k-mesh than the energies' moved an energy of adsorption by up to 0.02 eV (1.2%), a wider cell (where the site was the same) by 0.01 eV (1.1%), and more held layers by 0.04 eV (2.9%), where the percentages are of those energies' mean size.", "method": "Plane-wave PAW DFT in our DFT code. rev-vdW-DF2 made the structures and vibrations, from starts that learned potentials proposed, and r²SCAN+rVV10, optB88-vdW and RPBE are single points on those structures. optB88-vdW is close kin to rev-vdW-DF2, so their agreement shows little, and RPBE has no dispersion, so it binds large fragments too weakly. A star marks what is adsorbed. Each fragment is alone in its cell on a clean face, where a film that grows is crowded and rough. Energies are electronic, with no zero-point energy unless they say so. The slab is Al32Ni32, with its lowest 32 atoms held, in a cell of 0.94 nm² by 25 Å, with a dipole correction. Its k-mesh is 2×2 shifted for structures and 3×3 for energies, which are extrapolated from a Gaussian smearing of 0.2 eV. Each energy had a search for lower electronic states. rev-vdW-DF2's also tested for a magnet, and the other methods have spin only where it found one. Wavenumbers are with the slab held still, so by the reduced mass the stretch of a bond to one of its atoms is too low, by up to about half where that atom is much the lighter. Reactants and products are each at their lowest found, and apart, from runs that aren't among those timed here. Free molecules and solids were relaxed in rev-vdW-DF2 too, in cells and meshes of their own, and each method has one cutoff for them and the slab. Atoms count as bonded within 1.22 times the sum of their covalent radii plus 0.1 Å, and hollows of different stacking aren't told apart.", "search": "The learned potential PET-MAD began 18 scans and 40 guesses with the bonds half made, and refined the lowest, which it also tried at 24 other places. Another learned potential climbed from 32 copies of the lowest tops. DFT tried 3 of the lowest paths, and a lower one may exist. Moves between sites and conformers are taken to be faster than the step. One calculator jumped between all these structures, which is the likely cause of any warning on its trajectory's energy.", "known_errors": ["Against 15 barriers of small molecules on Ru, Rh, Ir and NiAl, derived from measurements (three are those of functionals that match molecular beams, one of them RPBE), the mean absolute error was 0.41 eV (46% of the mean size) in rev-vdW-DF2, 0.50 (55%) in r²SCAN+rVV10, 0.35 (39%) in optB88-vdW and 0.16 (18%) in RPBE. On average rev-vdW-DF2 put the 7 from the gas 0.56 eV (77%) too low, the 5 splittings on the surface 0.29 eV (31%) too low and the 3 recombinations 0.28 eV (22%) too high. In rev-vdW-DF2, 29 differences between them of over 0.2 eV (0.87 on average) were 58% off, and 86% had the right sign. So rev-vdW-DF2 missed our pass mark (0.2 eV and 25%, with differences under 50% off and 85% right in sign). RPBE met it. Trends between faces are barely tested. No measured case had a halogen, a precursor or a large ligand, or was on Mo or a silicide.", "A random 162 steps were searched again on PET-MAD alone, about three times as hard and from another seed. In rev-vdW-DF2 its top was over 0.1 eV lower (about 14% of a typical barrier) in 24, and that much higher in 11. Only 10 of the lower ones were converged saddles that lead to the products, and those were at most 0.5 eV lower.", "As a test of the program alone, VASP made r²SCAN+rVV10 single points on the same structures for 1099 steps of smaller fragments without spin. Its barriers differed from our DFT code's by a mean 0.004 eV (0.6% of their mean size), and by at most 0.03."], "outcome": "The top is a saddle that was converged on DFT's forces, with a negative curvature along its mode. DFT relaxations from its two sides gave the structures before and after it. Those could stop at 0.05 eV/Å, so either may be a shelf and no true minimum.", "top_above_the_reactants_eV": {"rev-vdW-DF2": 0.57, "r²SCAN+rVV10": 0.38, "optB88-vdW": 0.72, "RPBE": 1.11, "range": "0.73 eV, 105% of their mean size (0.34 eV without RPBE)"}, "top_above_the_free_molecule_eV": {"rev-vdW-DF2": -0.43, "r²SCAN+rVV10": -0.73, "optB88-vdW": -0.38, "RPBE": 1.09, "range": "1.82 eV, 277% of their mean size (0.35 eV without RPBE)", "signs": "differ, but only by RPBE's"}, "reaction_energy_eV": {"rev-vdW-DF2": -0.15, "r²SCAN+rVV10": -0.35, "optB88-vdW": -0.07, "RPBE": 0.17, "range": "0.52 eV, 281% of their mean size (0.28 eV without RPBE)", "signs": "differ, but only by RPBE's"}, "rates": {"about": "By transition-state theory, at kT/h over the highest in free energy of the top and the two sides, with no tunnelling, diffusion or count of equivalent paths. Where two fragments meet, a constant is per site, and is to be multiplied by both coverages. The adsorbate's atoms vibrate harmonically on a rigid slab, with imaginary modes and those under 50 cm⁻¹ raised to that, which understates the entropy of what is loosely bound.", "°C": [200, 300, 400], "forward": {"rev-vdW-DF2_zero_point_change_to_the_top_eV": -0.15, "rev-vdW-DF2_prefactor_over_the_top_at_300_°C_per_s": "3.7e+11", "log10_rate_constant_per_s": {"rev-vdW-DF2": [7.1, 7.9, 8.5], "r²SCAN+rVV10": [9.1, 9.6, 9.9], "optB88-vdW": [5.5, 6.6, 7.3], "RPBE": [1.4, 3.2, 4.5], "range": [7.7, 6.4, 5.4], "range_without_RPBE": [3.6, 3.0, 2.6]}}, "backward": {"rev-vdW-DF2_zero_point_change_to_the_top_eV": 0.0, "rev-vdW-DF2_prefactor_over_the_top_at_300_°C_per_s": "1.2e+12", "log10_rate_constant_per_s": {"rev-vdW-DF2": [4.4, 5.8, 6.7], "r²SCAN+rVV10": [4.3, 5.7, 6.7], "optB88-vdW": [3.6, 5.1, 6.2], "RPBE": [2.1, 3.8, 5.1], "range": [2.3, 2.0, 1.6], "range_without_RPBE": [0.8, 0.7, 0.5]}}, "from_the_gas": {"about": "Of an ideal gas that is trapped at every collision, and then either leaves or takes this step, on 15 sites a nm².", "collisions_per_site_and_s_at_10_Pa": [8800.0, 8000.0, 7300.0], "log10_chance_per_collision": {"rev-vdW-DF2": [-0.6, -1.3, -1.9], "r²SCAN+rVV10": [0.0, 0.0, -0.2], "optB88-vdW": [-1.1, -1.8, -2.3], "RPBE": [-16.7, -14.7, -13.2], "range": [16.7, 14.7, 13.0], "range_without_RPBE": [1.1, 1.8, 2.1]}}}, "in_rev-vdW-DF2": {"apart": {"CH3CH(CH3)NCHCH3*": "N to 1 Al", "CH3CH(CH3)NCCH3*": "C to 1 Ni; N to 1 Al", "H*": "H to 1 Al and 2 Ni"}, "along_the_path": {"before": {"eV_against_the_top_on_the_structures_mesh": -0.27, "parting_C5–H6_Å": 1.15, "bonded": "C to 1 Ni; H to 1 Ni; N to 1 Al and 1 Ni"}, "top": {"eV_against_the_top_on_the_structures_mesh": 0.0, "parting_C5–H6_Å": 1.6, "bonded": "C to 1 Al and 2 Ni; H to 1 Ni; N to 1 Al and 1 Ni"}, "after": {"eV_against_the_top_on_the_structures_mesh": -0.56, "parting_C5–H6_Å": 2.9, "bonded": "C to 1 Al and 2 Ni; H to 1 Al and 2 Ni; N to 1 Al and 1 Ni"}}, "at_the_top": {"bonds_to_the_slab_Å": {"C5–Ni(s)": [2.02, 2.22], "C5–Al(s)": [2.44], "H6–Ni(s)": [1.5], "N7–Al(s)": [1.95], "N7–Ni(s)": [2.04]}, "own_bonds_Å": {"C1–C5": 1.52, "C5–N7": 1.39, "N7–C8": 1.5, "C8–C10": 1.53, "C8–C14": 1.53}, "bader_charge_e": -0.99, "bader_charges_e": {"C1": 0.0, "C5": -0.0, "N7": -1.3, "C8": 0.3, "C10": 0.02, "C14": 0.01}, "work_function_eV": {"clean": 4.89, "with_it": 3.83}, "d_band_centre_of_the_bonded_atoms_when_clean_eV": -1.53, "largest_move_of_a_slab_atom_Å": 0.23, "wavenumbers_cm-1": "750i 69 88 92 133 184 212 217 228 251 269 329 367 377 428 513 618 672 765 869 907 930 953 974 1052 1103 1117 1153 1207 1306 1343 1349 1365 1374 1416 1423 1431 1439 1449 1457 1868 2835 2929 2934 2937 2985 2999 3004 3012 3019 3029", "structure_Å": "C1 0.00 0.00 2.66; H2 0.89 0.59 2.92; H3 -0.67 -0.02 3.54; H4 0.33 -1.03 2.48; C5 -0.72 0.55 1.44; H6 -1.97 -0.44 1.41; N7 -1.28 1.82 1.48; C8 -1.42 2.69 2.69; H9 -1.78 3.64 2.25; C10 -2.54 2.17 3.58; H11 -2.28 1.21 4.06; H12 -3.47 2.02 3.00; H13 -2.75 2.90 4.38; C14 -0.14 3.02 3.45; H15 -0.31 3.94 4.04; H16 0.16 2.23 4.15; H17 0.70 3.22 2.76; Al(s) 0.95 -0.37 -0.08; Ni(s) -1.58 -0.53 -0.03; Ni(s) 0.13 2.01 0.01; Al(s) -2.52 2.06 -0.01"}}, "notes": ["No barrier was sought between the gas and its adsorbed state."], "run_times": ["a search for a fragment's poses with the learned potential PET-MAD (81 atoms): 488 s on 16 vCPUs (AMD EPYC).", "a search for a step's saddles with the learned potential PET-MAD (81 atoms): 1,310 s on 16 vCPUs (AMD EPYC).", "rev-vdW-DF2 search for a saddle and its ends in our DFT code, with the learned potential PET-MAD choosing the steps (81 atoms): 387 s on 16 vCPUs (AMD EPYC).", "rev-vdW-DF2 relaxation of a slab in our DFT code (64 atoms): 23 s on 16 vCPUs (AMD EPYC).", "rev-vdW-DF2 single point on a slab in our DFT code, with a search for lower electronic states, 3 runs (64 to 81 atoms): 12 to 240 s each on 16 vCPUs (AMD EPYC, Intel Xeon).", "r²SCAN+rVV10 single point on a slab in our DFT code, with a search for lower electronic states, 2 runs (64 to 81 atoms): 68 to 186 s each on 16 vCPUs (AMD EPYC, Intel Xeon).", "optB88-vdW single point on a slab in our DFT code, with a search for lower electronic states, 2 runs (64 to 81 atoms): 25 to 26 s each on 16 vCPUs (AMD EPYC).", "RPBE single point on a slab in our DFT code, with a search for lower electronic states, 2 runs (64 to 81 atoms): 17 to 36 s each on 16 vCPUs (AMD EPYC, Intel Xeon).", "searches for saddles and their ends with a learned potential, and not DFT (81 atoms): 7 s on one shared H100.", "rev-vdW-DF2 force constants of an adsorbate by finite differences in our DFT code, 3 runs (81 atoms): 377 to 727 s each on 16 vCPUs (AMD EPYC, Intel Xeon)."]}